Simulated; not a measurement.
{"formula": "Fr2Zn3S4", "space_group": "Ibam", "property": "orbital make-up of the electronic states", "method": {"name": "r²SCAN+rVV10, with Löwdin's projections of the states", "program": "our DFT code", "known_error": "In our tests on 61 crystals, our DFT code and VASP agreed within 0.05 eV on a centre and 1 point on a share nine times in ten, but another choice of orbitals often changes a share by 10 to 60% of itself, and typically moves a centre by 0.1 eV, or by 0.3 for an early metal's d and 0.7 for a metal's p."}, "notes": ["Our DFT code projects the states on free atoms' orbitals, made orthogonal by Löwdin's method, and our own script averages over energy, so counts and shares are approximate.", "A shell's centre is the mean energy of the middle 80% of its filled states, over all its element's atoms, and its marks are the means around their 10% and 90% points. Its count includes its share of the bonds, so a formally empty shell has one too.", "In our tests against measurement (in arXiv:1505.05245 and arXiv:2007.11150), r²SCAN put the d states of Zn and Cd 1.6 to 3.2 eV too high.", "Energies are from the valence-band top, and states are counted down to −17 eV. A shell may have gaps between its marks, so its centre is a mean and needn't be a level. Weight in a distant band can pull a mark far out, and the centre too.", "The shares of the highest filled and the lowest empty state are means over any states that are degenerate with them. Those within 0.3 eV can differ, since a flatter band nearby can outweigh that state.", "The values leave out spin–orbit coupling.", "The remaining notes are on the crystal's structure and ground state.", "Nearly all the compounds of Fr from which the hull is built are copies of like elements' compounds, so a missing competing phase is likelier than usual.", "The gap in r²SCAN+rVV10 is typically 20 to 30% too narrow, by our tests."], "caution": "Some of these results are doubtful; see the notes after them.", "structure": {"cell": {"a": 5.83, "b": 11.36, "c": 14.076}, "sites": [["Fr", "8j", 0.2355, 0.3791, 0], ["Zn", "4a", 0, 0, 0.25], ["Zn", "8g", 0, 0.2745, 0.25], ["S", "16k", 0.2204, 0.1333, 0.1587]], "relaxed_in": "r²SCAN+rVV10", "starting_structure": "a guess, made by putting other elements into another crystal's structure, with its cell estimated from like compounds, by learned potentials and a fit to DFT's volumes"}, "values": {"filled_shells": {"Zn 3d": {"electrons_per_atom": 10.0, "centre_eV": -5.84, "lower_mark_eV": -6.2, "upper_mark_eV": -5.2}, "S 3p": {"electrons_per_atom": 5.3, "centre_eV": -1.79, "lower_mark_eV": -4.8, "upper_mark_eV": -0.4}}, "shares_within_0.3_eV_of_the_valence_band_top_percent": {"S 3p": 90, "Zn 3d": 6, "the rest": 3}, "shares_within_0.3_eV_of_the_conduction_band_bottom_percent": {"S 3p": 8, "the rest": 92}, "shares_of_the_highest_filled_state_percent": {"S 3p": 90, "Zn 3d": 6, "the rest": 3}, "shares_of_the_lowest_empty_state_percent": {"S 3p": 4, "the rest": 96}}, "ground_state": {"method": "r²SCAN+rVV10", "program": "our DFT code", "energy_above_hull_meV_per_atom": 0, "magnetic_order": "none"}, "notes_on_the_results": {"notes": ["The rest of the states lies in shells that aren't named, such as most elements' outer s, or in no orbital, as between the atoms. At the conduction-band bottom it is so large that the named shells are a poor description. Most metals' empty p shells aren't projected on, so their neighbours' counts and shares take in part of that weight."]}, "run_times": {"this_property": ["Our DFT code, r²SCAN+rVV10 single point with density of states (18 atoms, 5×5×5 k-mesh, 11×11×11 k-mesh for the density of states): 56 s on 16 vCPUs (AMD EPYC)."]}}